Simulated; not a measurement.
{"formula": "Ti8Bi2Sb", "space_group": "C2/m", "property": "orbital make-up of the electronic states", "method": {"name": "r²SCAN, with Löwdin's projections of the states", "program": "our DFT code", "known_error": "In our tests on 61 crystals, our DFT code and VASP agreed within 0.05 eV on a centre and 1 point on a share nine times in ten, but another choice of orbitals often changes a share by 10 to 60% of itself, and typically moves a centre by 0.1 eV, or by 0.3 for an early metal's d and 0.7 for a metal's p."}, "notes": ["Our DFT code projects the states on free atoms' orbitals, made orthogonal by Löwdin's method, and our own script averages over energy, so counts and shares are approximate.", "A shell's centre is the mean energy of the middle 80% of its filled states, over all its element's atoms, and its marks are the means around their 10% and 90% points. Its count includes its share of the bonds, so a formally empty shell has one too.", "Energies are from the Fermi level, and states are counted down to −17 eV. A shell may have gaps between its marks, so its centre is a mean and needn't be a level. Weight in a distant band can pull a mark far out, and the centre too.", "Densities of states are of both spins, and are converged to about 5%, except beside narrow peaks and in dips. Those at the Fermi level are averaged over about 0.1 eV, so beside a steep edge they take in its tail.", "The rest of the states lies in shells that aren't named, such as most elements' outer s, or in no orbital, as between the atoms. Most metals' empty p shells aren't projected on, so their neighbours' counts and shares take in part of that weight.", "These states are calculated without spin–orbit coupling, which would split Bi 6p and Sb 5p.", "The remaining notes are on the crystal's structure and ground state.", "r²SCAN can give a metal moments that are too large, or that the real one lacks, and can choose the wrong order."], "values": {"filled_shells": {"Ti 3d": {"electrons_per_atom": 3.0, "centre_eV": -1.41, "lower_mark_eV": -3.9, "upper_mark_eV": -0.4}, "Bi 6s": {"electrons_per_atom": 1.6, "centre_eV": -12.13, "lower_mark_eV": -12.8, "upper_mark_eV": -9.2}, "Bi 6p": {"electrons_per_atom": 3.8, "centre_eV": -3.94, "lower_mark_eV": -5.6, "upper_mark_eV": -1.9}, "Sb 5s": {"electrons_per_atom": 1.5, "centre_eV": -10.64, "lower_mark_eV": -10.9, "upper_mark_eV": -8.6}, "Sb 5p": {"electrons_per_atom": 3.7, "centre_eV": -4.17, "lower_mark_eV": -5.6, "upper_mark_eV": -2.2}}, "states_at_the_fermi_level_per_eV_per_atom": 0.44, "mean_states_per_eV_per_atom_in_ranges_from_the_fermi_level": {"−1.5 to 0 eV": 1.08, "−0.3 to 0 eV": 0.5, "0 to 0.3 eV": 0.69, "0 to 1.5 eV": 1.08}, "shares_at_the_fermi_level_percent": {"Ti 3d": 87, "Bi 6p": 3, "Sb 5p": 1, "Bi 6s": 1, "the rest": 8}, "states_at_the_fermi_level_per_eV_per_atom_of_its_element": {"Ti 3d": 0.53, "Bi 6s": 0.015, "Bi 6p": 0.072, "Sb 5s": 0.01, "Sb 5p": 0.056}}, "structure": {"cell": {"a": 14.135, "b": 4.638, "c": 7.148, "beta": 117.87}, "sites": [["Ti", "4i", 0.0844, 0, 0.4414], ["Ti", "4i", 0.1749, 0, 0.8956], ["Ti", "4i", 0.3557, 0, 0.8124], ["Ti", "4i", 0.4682, 0, 0.2523], ["Bi", "4i", 0.294, 0, 0.3537], ["Sb", "2a", 0, 0, 0]], "relaxed_in": "r²SCAN", "starting_structure": "a calculated one from the Alexandria database"}, "ground_state": {"method": "r²SCAN", "program": "our DFT code", "energy_above_hull_meV_per_atom": 57, "magnetic_order": "antiferromagnetic"}, "notes_on_the_results": {"notes": ["Within 1.5 eV of the Fermi level the density of states, per eV and atom and averaged over about 0.1 eV, is highest (1.66) at −1.05 eV. It stays above half of that from −1.78 to −0.33 eV, which reaches beyond those 1.5 eV. Within 1.5 eV of the Fermi level it is lowest (0.42) at −0.05 eV."]}, "run_times": {"this_property": ["Our DFT code, r²SCAN single point with density of states (22 atoms, 120 k-points, 756-point k-mesh for the density of states, spin-polarised): 5.1 min on 16 vCPUs (AMD EPYC)."]}}